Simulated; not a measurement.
{"formula": "HfZrRu", "space_group": "I4mm", "property": "Mössbauer parameters", "of": {"nucleus": "99Ru"}, "method": {"name": "r²SCAN", "program": "dft", "known_error": "In our tests its isomer shifts missed 11 measured ones by 0.06 mm/s on average, of a range of 1.9."}, "notes": ["The parameters are for atoms at rest. Velocities are for the γ ray of 89.4 keV. The coupling is eQVzz, for the excited level's tabulated quadrupole moment Q of +231 mb (Stone, IAEA, INDC(NDS)-0833, 2021).", "The isomer shift is against Ru metal, from the density at the nucleus by a straight line that is fitted to the measured shifts of 11 sites. Four of those are complex ions, which we calculated in salts of our own choice. We haven't compared this nucleus's calculated couplings with measured ones.", "Spin–orbit coupling is left out, which can move the gradients at and beside Hf. In our tests it moved some heavy elements' by next to nothing, and Bi's in Bi₂Se₃ by over half."], "values": {"sites": {"Ru": {"isomer_shift_mm_per_s": -0.07, "quadrupole_coupling_mm_per_s": -0.01, "Vzz_1e21_V_per_m2": -0.167, "asymmetry": 0, "Vzz_axis": "along c"}}}, "structure": {"cell": {"a": 3.268, "c": 10.54}, "sites": [["Hf", "2a", 0, 0, 0], ["Zr", "2a", 0, 0, 0.3041], ["Ru", "2a", 0, 0, 0.6485]], "relaxed_in": "r²SCAN", "starting_structure": "a calculated one from the Alexandria database"}, "ground_state": {"method": "r²SCAN", "program": "dft", "energy_above_hull_meV_per_atom": 104, "magnetic_order": "none"}, "notes_on_the_results": {"notes": ["By Löwdin's projections, Ru's d orbitals hold 7.44 electrons, and dxy + dx²−y² − (dxz + dyz)/2 − dz² is +0.02, with z along the axis of Vzz. These counts move charge from anions to cations, so they compare only between sites with like neighbours, and to about 0.03 electron. A positive imbalance makes Vzz more positive, but uneven p orbitals, which aren't counted, often outweigh it."]}, "run_times": {"this_property": ["r²SCAN single point with electric field gradients (3 atoms, 18,432 k-points): 12 s on 16 vCPUs (AMD EPYC).", "r²SCAN single point with electric field gradients (3 atoms, 7,776 k-points): 44 s on 4 vCPUs (Intel Xeon).", "r²SCAN single point (3 atoms, 4,000 k-points): 72 s on 4 vCPUs (Intel Xeon).", "Together these used 11 vCPU-minutes."]}}